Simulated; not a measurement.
{"material": "A monolayer of GeS, of SnS's type, at +2% strain along x (with y held)", "series": ["A monolayer of GeS: the strain along x (with y held) changes"], "method": "Plane-wave PAW DFT in VASP, with static nuclei and a dipole correction, for a free-standing layer. It's relaxed in r²SCAN+rVV10 at 600 eV and 10×10 k-points, and everything is relaxed again in each of r²SCAN, PBEsol and LDA. The strain is from each method's own relaxed lattice (positive is tensile), and is held. No larger cell was tried, so an antipolar or other form could lie lower. HSE06 gives single points on the r²SCAN+rVV10 structures, at 350 eV and 8×8 k-points. Levels are generalised Kohn–Sham ones, on the mesh and the lines of symmetry, or for HSE06 on its mesh and at the main method's edges and valleys. Spin–orbit coupling is left out unless it's named, and starts with spin were tried in r²SCAN+rVV10. The layer's type of structure is assumed, and it may never have been made in that form. The polar form is tested by shaking it and relaxing it again without symmetry, in one cell. A reversal is the same in every cell, on the polar form's lattice. Its path is a climbing-image elastic band without symmetry, by way of the lowest of several forms that lie midway between the polarities. Any other of those that lies under that band's top gets a band too, and the lowest top, to within 1%, is the barrier. It's tested for a lower way beside it, by its curvatures or, if it's a midway form, by a shake. HSE06's barrier is only the highest of its energies at the summits and wells of r²SCAN+rVV10's path, and not its own saddle's. Real layers switch by nuclei and moving walls, so the barrier gives no coercive field or Curie temperature. The FFT grids are set by hand, so that compared runs share them, and VASP warns wherever one is under its accurate size.", "definitions": "The layer has two puckered planes, in a rectangular cell of 4 atoms. Its polar shift is the metals' along x (armchair), against the chalcogens that they face across the layer. The polarisation is the dipole per area, from Berry phases on the straight way from no shift, and the effective charge is a metal's share of that dipole over the shift. The barrier is the top of the path over the polar form, with that form's lattice held.", "known_errors": ["Against measurements, r²SCAN+rVV10's mean absolute error, as a share of their mean, is 0.4% for lattice constants (16 values; 8% in changes between like cases, with 15 of 16 the right way; mark met); 21% for polar displacements in the types of NbOI₂ and CuInP₂S₆ (8 values, mostly too low; 33% in changes between like cases, with 5 of 5 the right way; mark missed); 5% for the metals' pairing in NbOI₂'s type (3 values, mostly too high; 16% in changes between like cases, with 3 of 3 the right way; mark met); and it's right on whether one cell is polar, antipolar or centred for 17 of 17 compounds (mark met). The marks are our own, and were set beforehand. Nearly all those measurements are of bulk crystals, and some at room temperature. They don't include the lattices of SnS, SnSe, GeS or GeSe, on which the methods differ far more.", "Polarisations and barriers weren't checked against measurements. In an early sample of these monolayers, r²SCAN+rVV10's barriers differ from the RPA's by 4.6% (4 cases, mostly above, and 8% at worst). A barrier depends steeply on the lattice. Repeats with other shakes and four times the search found no lower form, and moved the relaxed barriers by up to 0.2 meV a cell in SnS, GeSe and In₂Se₃, and 2.5 meV (0.9%) in CuInP₂S₆.", "In an early sample, Quantum ESPRESSO differs from VASP by 0.1% (2 cases, mostly below, and 0.8% at worst) in the polarisation, and 3.0% (2 cases, and 47% at worst) in the barrier. Each such percentage is the sum of the differences' sizes over the sum of the values'. A later case can differ by more than the sample's worst.", "Band edges and gaps weren't checked against measurements. These methods' gaps, HSE06's included, are usually under a free layer's quasiparticle gap."], "verdict": {"r²SCAN+rVV10": "The polar form is a local minimum.", "r²SCAN": "The polar form is a local minimum.", "PBEsol": "The polar form is a local minimum.", "LDA": "The polar form is a local minimum.", "methods_agree_on_whether_it_has_a_stable_polar_form": "yes"}, "form_relaxed_from_a_polar_start": {"r²SCAN+rVV10": {"lattice_A": [4.688, 3.535], "thickness_A": 2.6, "polar_shift_A": 0.734}, "r²SCAN": {"lattice_A": [4.784, 3.535], "thickness_A": 2.6, "polar_shift_A": 0.787}, "PBEsol": {"lattice_A": [4.112, 3.736], "thickness_A": 2.44, "polar_shift_A": 0.397}, "LDA": {"lattice_A": [4.044, 3.715], "thickness_A": 2.42, "polar_shift_A": 0.369}, "r²SCAN+rVV10_bonds_A": ["Ge: 3 S at 2.41, 2 S at 3.56"], "tension_along_x_and_y_N_per_m": {"r²SCAN+rVV10": [0.36, 0.35], "r²SCAN": [0.31, 0.3], "PBEsol": [0.45, 0.53], "LDA": [0.55, 0.58]}, "polarisation_pC_per_m": {"r²SCAN+rVV10": 555.0, "r²SCAN": 563.0, "PBEsol": 391.0, "LDA": 385.0, "HSE06": 552.0}, "effective_charge_e": {"r²SCAN+rVV10": 3.9, "r²SCAN": 3.8, "PBEsol": 4.7, "LDA": 4.9, "HSE06": 3.9}, "gap_eV": {"r²SCAN+rVV10": 2.024, "r²SCAN": 2.096, "PBEsol": 1.343, "PBEsol with spin–orbit coupling": 1.311, "LDA": 1.249, "HSE06": 2.456}, "valence_and_conduction_edges_against_the_vacuum_above_eV": {"r²SCAN+rVV10": [-5.379, -3.355], "r²SCAN": [-5.396, -3.3], "PBEsol": [-4.739, -3.396], "PBEsol with spin–orbit coupling": [-4.739, -3.428], "LDA": [-4.816, -3.567], "HSE06": [-5.6, -3.144]}, "their_places": {"r²SCAN+rVV10": ["Γ", "0.74 of the way from Γ to Y"], "PBEsol with spin–orbit coupling": ["0.75 of the way from Γ to X", "0.80 of the way from Γ to Y"], "HSE06": ["Γ", "0.75 of the way from Γ to Y"]}}, "other_forms'_energies_on_that_lattice_meV_per_cell": {"with no polar shift": {"r²SCAN+rVV10": 989.48, "r²SCAN": 1126.99, "PBEsol": 149.5, "LDA": 125.58, "HSE06": 942.16}, "with the shift turned along y": {"r²SCAN+rVV10": 955.44, "r²SCAN": 1077.05, "PBEsol": 140.67, "LDA": 116.56}, "with the cell's two metals shifted opposite ways": {"r²SCAN+rVV10": 255.3, "r²SCAN": 251.39, "PBEsol": 117.57, "LDA": 112.37}, "relaxed from a start with the two planes slid opposite ways, and the metals close together between the chalcogens": {"r²SCAN+rVV10": 67.42, "r²SCAN": 87.88, "PBEsol": 40.22, "LDA": 88.69}}, "reversal_with_the_lattice_held": {"barrier_meV_per_cell": {"r²SCAN+rVV10": 669.78, "r²SCAN": 751.26, "PBEsol": 127.15, "LDA": 114.26, "HSE06": 645.03}, "methods_agree_that_the_top_is_above_the_polar_form": "yes", "route": {"r²SCAN+rVV10": "By the form with the cell's two metals shifted opposite ways, with a top on each side of that.", "r²SCAN": "By the form with the cell's two metals shifted opposite ways, with a top on each side of that.", "PBEsol": "By the form with the cell's two metals shifted opposite ways, with a top on each side of that.", "LDA": "By the form with the cell's two metals shifted opposite ways, with a top on each side of that."}, "r²SCAN+rVV10_path": {"note": "The second half is the first one's image.", "distance_over_all_atoms_A": [0.0, 0.24, 0.43, 0.74, 1.26, 1.58], "energy_meV_per_cell": [0.0, 127.7, 394.4, 669.8, 283.6, 255.3], "polar_shift_A": [0.73, 0.61, 0.49, 0.27, 0.01, 0.0], "bonds_at_the_top_A": ["Ge: 1 S at 2.32, 1 S at 2.65, 1 S at 2.77, 1 S at 3.15, 1 S at 3.26", "Ge: 1 S at 2.35, 2 S at 2.47, 2 S at 3.45"], "largest_force_left_at_the_top_eV_per_A": 0.004}}, "r²SCAN+rVV10_structure_relaxed_from_a_polar_start": {"cell_A": [[4.6879, 0.0, 0.0], [0.0, 3.5349, 0.0], [0.0, 0.0, 17.0]], "fractional_positions": {"Ge": "0.1238 0.0000 0.5764; 0.6238 0.5000 0.4236", "S": "0.4671 0.5000 0.5585; 0.9671 0.0000 0.4415"}}, "run_times": ["r²SCAN+rVV10 relaxation in VASP (4 atoms): 582 s on 32 vCPUs (AMD EPYC).", "r²SCAN+rVV10 relaxation in VASP, 8 runs (4 atoms): 236 to 992 s each on 16 vCPUs (AMD EPYC, Intel Xeon).", "r²SCAN+rVV10 single point and bands in VASP (4 atoms): 224 s on 32 vCPUs (Intel Xeon).", "r²SCAN+rVV10 elastic band in VASP, 2 runs (4 atoms): 1,134 to 1,854 s each on 32 vCPUs (AMD EPYC).", "r²SCAN+rVV10 Berry phases in VASP (4 atoms): 460 s on 32 vCPUs (Intel Xeon).", "r²SCAN relaxation in VASP, 8 runs (4 atoms): 360 to 824 s each on 16 vCPUs (AMD EPYC, Intel Xeon).", "r²SCAN single point and bands in VASP (4 atoms): 167 s on 32 vCPUs (AMD EPYC).", "r²SCAN elastic band in VASP (4 atoms): 1,851 s on 32 vCPUs (AMD EPYC).", "r²SCAN Berry phases in VASP (4 atoms): 368 s on 32 vCPUs (AMD EPYC).", "PBEsol relaxation in VASP, 6 runs (4 atoms): 151 to 556 s each on 8 vCPUs (AMD EPYC, Intel Xeon).", "PBEsol single point and bands in VASP (4 atoms): 105 s on 16 vCPUs (AMD EPYC).", "PBEsol single point and bands with spin–orbit coupling in VASP (4 atoms): 199 s on 32 vCPUs (Intel Xeon).", "PBEsol relaxation in VASP, 2 runs (4 atoms): 215 to 436 s each on 16 vCPUs (AMD EPYC).", "PBEsol elastic band in VASP (4 atoms): 1,995 s on 32 vCPUs (AMD EPYC).", "PBEsol Berry phases in VASP (4 atoms): 201 s on 16 vCPUs (AMD EPYC).", "LDA relaxation in VASP, 6 runs (4 atoms): 114 to 351 s each on 8 vCPUs (AMD EPYC, Intel Xeon).", "LDA single point and bands in VASP (4 atoms): 73 s on 16 vCPUs (AMD EPYC).", "LDA relaxation in VASP, 2 runs (4 atoms): 263 to 368 s each on 16 vCPUs (AMD EPYC).", "LDA elastic band in VASP (4 atoms): 1,040 s on 32 vCPUs (AMD EPYC).", "LDA Berry phases in VASP (4 atoms): 247 s on 16 vCPUs (AMD EPYC).", "HSE06 single point in VASP, 4 runs (4 atoms): 588 to 1,085 s each on 32 vCPUs (AMD EPYC, Intel Xeon).", "r²SCAN+rVV10 single points with spin in VASP, 2 runs (4 atoms): 715 to 876 s each on 16 vCPUs (AMD EPYC, Intel Xeon).", "HSE06 Berry phases in VASP (4 atoms): 845 s on 16 vCPUs (AMD EPYC)."]}